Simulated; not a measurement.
{"formula": "La5Ge3", "space_group": "P6_3/mcm", "property": "electron–phonon coupling and superconductivity", "method": {"name": "An attempt at harmonic phonons and their coupling to the electrons by linear response in r²SCAN, without spin–orbit coupling", "program": "dft", "known_error": "In our tests, several metals that have been made had an imaginary phonon in PBEsol, and of the 48 that didn't, three had one in r²SCAN."}, "notes": ["The run wasn't on the structure given, but on the one to which it relaxes again in r²SCAN without moments."], "caution": "The crystal's structure or ground state is in some doubt; see the notes after the results.", "values": {"electron_phonon_coupling_lambda": null, "superconducting_temperature_K": null}, "structure": {"cell": {"a": 9.028, "c": 6.955}, "sites": [["La", "4d", "1/3", "2/3", 0], ["La", "6g", 0.2502, 0, 0.25], ["Ge", "6g", 0.6091, 0, 0.25]], "relaxed_in": "r²SCAN", "starting_structure": "a calculated one from the Materials Project"}, "ground_state": {"method": "r²SCAN", "program": "dft", "energy_above_hull_meV_per_atom": 45, "magnetic_order": "ferromagnetic", "kind_of_order_is_decided_in_this_method": false}, "notes_on_the_results": {"notes": ["No value is given. The ground state has moments, which a run in PBEsol didn't keep, and this calculation is of the crystal without them.", "In r²SCAN it has an imaginary harmonic phonon, of 4.4i meV at Γ. The crystal may distort, or be held by its atoms' own motion, or the functional may be wrong. A mode this small can also come from too few k-points. Over the two modes of that frequency, La has 70% of the atoms' mean square displacement and Ge 30%. That displacement is 58% along c and 42% in the plane of a and b. Of the mean square motion between La and its nearest neighbours (Ge and La), 2% is along the bonds and the rest across them.", "The remaining notes are on the crystal's structure and ground state.", "The magnetic order is undecided, since a rougher run with opposed spins, which are slight within the atomic spheres, ended near or below parallel spins and wasn't followed up. DFT often gives a metal weak moments that the real one lacks, so this one's may not be real."]}, "run_times": {"this_property": ["r²SCAN single point (16 atoms, 36 k-points): 17 s on 4 vCPUs (AMD EPYC).", "r²SCAN single point (16 atoms, 252 k-points): 15 s on 16 vCPUs (AMD EPYC).", "r²SCAN relaxation (16 atoms, 96 k-points, 5 steps): 17 s on 16 vCPUs (AMD EPYC).", "r²SCAN DFPT electron–phonon coupling with its ground state, Boltzmann resistivity and Eliashberg equations, stopped early after an imaginary phonon (16 atoms, 4×4×4 k-mesh, 2×2×2 q-mesh): 4.5 min on 60 vCPUs (Intel Xeon).", "Together these used 4.6 vCPU-hours."]}}